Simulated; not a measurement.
{"material": "amorphous Ti₀.₉Lu₀.₁O₁.₉₅ on monolayer MoSe₂", "family": "amorphous insulators on monolayer channels", "design": {"channel": "MoSe2", "host": "Ti", "guest": "Lu", "share": 0.1, "nitrogen": 0}, "what": "one cell of amorphous Ti₀.₉Lu₀.₁O₁.₉₅", "formula": "Lu4Ti32O70", "method": "Quenched from the melt with the learned potential PET-MAD, which also gave the vibrations, and relaxed with its cell in r²SCAN (our DFT code). The gap with vibrations is from one snapshot, so its difference from the gap at rest is noisy. A gap is at Γ. It passes over one filled level for every 20 anions, and up to as many empty ones that are spread over fewer than ten atoms. The number of empty levels that are passed over is 0 in r²SCAN, 0 in HSE06, and in dielectric-dependent PBE0 0 at rest and 2 in the snapshot. So those four gaps may not all end on the same level. With no empty level passed over in each, and the same filled ones, the gaps would be 3.31, 4.52, 5.04 and 4.62 eV. Our DFT code is version 0.2.0, and VASP is version 6.6.1, in our patched build r10. PET-MAD gives forces in two ways, as the gradient of its energy and by a quicker direct prediction, which needn't agree with it. This cell was quenched with the gradient, and the glasses in the method's own check against measurements with the direct forces. The optical permittivity is from r²SCAN in VASP.", "check_against_measurements": {"summary": "This method failed its check, against 20 barriers for holes by photoemission on MoS₂ and WS₂ of one or more layers. A change of insulator was 1.31 eV off (root mean square), where 0.5 was allowed and predicting no change gives 1.28. The values were 1.0 eV off, and the worst, one each of TiO₂ and ZnO, 2.5 eV. Three changes of channel on silica were 0.95 eV off, against 0.57. Six conduction edges by internal photoemission were from 0.4 eV too low to 1.4 eV too high. These figures are from before hydrogen was tethered to the anions in the melt. The channel's gap, which the barrier for electrons subtracts, is unchecked, as are the density, the permittivity and the bonds.", "properties": {}}, "caveats": ["By our own rule, a cell is partly crystallised if its cations' strongest Bragg peak is over half a perfect crystal's. Glassy ones have 0.15 to 0.4 of it, and some lie between.", "The hybrid's gaps of these glasses can miss those of real films by about 2 eV either way. Silica's is 9.9 eV against a measured 8.9 (Afanas'ev and Stesmans, 2000)."], "quench_ps": 14.4, "partly_crystallised": false, "density_g_cm3": 3.855, "optical_permittivity_zz": 4.462, "gap_ev": {"r2scan": 3.313, "hse06": 4.523, "dielectric_dependent_pbe0": 5.04, "dielectric_dependent_pbe0_with_vibrations": 4.953}, "cations": {"Lu": {"anions_around": 6.5, "median_bond_angstrom": 2.26}, "Ti": {"anions_around": 5.219, "median_bond_angstrom": 1.921}}, "largest_force_left_ev_angstrom": 0.036, "structure_from_learned_potential": {"lattice_angstrom": [[11.308, 0.0, 0.0], [0.0, 11.308, 0.0], [0.0, 0.0, 11.308]], "sites_fractional": [["O", 0.6446, 0.7805, 0.4448], ["Lu", 0.786, 0.8685, 0.7625], ["Ti", 0.6345, 0.7104, 0.2864], ["Ti", 0.8156, 0.7564, 0.482], ["Ti", 0.5939, 0.9156, 0.5392], ["Ti", 0.3235, 0.0511, 0.548], ["O", 0.5326, 0.278, 0.8828], ["O", 0.486, 0.7227, 0.2588], ["O", 0.3116, 0.0665, 0.3915], ["O", 0.88, 0.2788, 0.7351], ["O", 0.0259, 0.6103, 0.7732], ["O", 0.0455, 0.1129, 0.8008], ["O", 0.0918, 0.0168, 0.2627], ["Ti", 0.1742, 0.9781, 0.8599], ["O", 0.9164, 0.7571, 0.6339], ["Ti", 0.9463, 0.5248, 0.1032], ["Lu", 0.3146, 0.6476, 0.2629], ["Ti", 0.2426, 0.5683, 0.0092], ["Lu", 0.2037, 0.5766, 0.6903], ["Ti", 0.1517, 0.3472, 0.523], ["O", 0.5987, 0.0714, 0.962], ["O", 0.2893, 0.4445, 0.5783], ["O", 0.2294, 0.4937, 0.1666], ["O", 0.43, 0.9, 0.5385], ["O", 0.5796, 0.5298, 0.853], ["Ti", 0.4221, 0.4923, 0.4944], ["Ti", 0.5646, 0.2098, 0.5026], ["O", 0.7632, 0.2641, 0.9468], ["O", 0.6686, 0.2445, 0.6189], ["Ti", 0.3171, 0.7699, 0.5473], ["O", 0.688, 0.7181, 0.6913], ["O", 0.7832, 0.9193, 0.5489], ["O", 0.8087, 0.995, 0.3081], ["O", 0.8365, 0.427, 0.2063], ["O", 0.1707, 0.3563, 0.3685], ["Ti", 0.6771, 0.0866, 0.2842], ["O", 0.8636, 0.6006, 0.4959], ["Ti", 0.9965, 0.7466, 0.2803], ["Ti", 0.2181, 0.9451, 0.3172], ["O", 0.3253, 0.9726, 0.9022], ["O", 0.5428, 0.5299, 0.5908], ["O", 0.8314, 0.1506, 0.4847], ["O", 0.3579, 0.6477, 0.4505], ["Ti", 0.8419, 0.2851, 0.5727], ["Ti", 0.6478, 0.5688, 0.7101], ["O", 0.8236, 0.6116, 0.041], ["O", 0.3144, 0.6939, 0.0752], ["O", 0.688, 0.7956, 0.1477], ["O", 0.9859, 0.5832, 0.2634], ["Ti", 0.8228, 0.7702, 0.043], ["O", 0.161, 0.7717, 0.2963], ["O", 0.2262, 0.2068, 0.569], ["O", 0.9707, 0.3879, 0.0349], ["O", 0.7275, 0.1868, 0.1558], ["O", 0.4781, 0.8429, 0.0093], ["O", 0.9413, 0.1525, 0.0187], ["O", 0.0562, 0.4736, 0.5954], ["Ti", 0.5164, 0.3598, 0.2709], ["O", 0.1489, 0.7053, 0.5636], ["Ti", 0.0929, 0.1256, 0.6472], ["Ti", 0.6347, 0.2195, 0.0215], ["O", 0.4167, 0.4842, 0.3146], ["O", 0.2268, 0.0317, 0.6904], ["O", 0.7203, 0.8661, 0.9442], ["Ti", 0.8742, 0.2759, 0.1225], ["O", 0.8173, 0.7068, 0.3217], ["O", 0.9163, 0.7874, 0.8981], ["O", 0.223, 0.6294, 0.8651], ["O", 0.7974, 0.499, 0.6978], ["O", 0.0137, 0.0081, 0.5672], ["O", 0.3471, 0.7052, 0.68], ["Ti", 0.8819, 0.0055, 0.4514], ["Ti", 0.9317, 0.5701, 0.647], ["Ti", 0.2487, 0.3445, 0.227], ["O", 0.0165, 0.2531, 0.5615], ["O", 0.5667, 0.3695, 0.0981], ["O", 0.0959, 0.8519, 0.753], ["O", 0.6188, 0.2421, 0.3393], ["O", 0.1751, 0.2427, 0.1357], ["O", 0.3517, 0.4527, 0.9604], ["O", 0.6043, 0.0481, 0.4434], ["O", 0.9611, 0.2129, 0.2296], ["O", 0.5821, 0.0064, 0.1929], ["O", 0.8232, 0.392, 0.455], ["Ti", 0.0638, 0.8379, 0.595], ["Ti", 0.0651, 0.7214, 0.8919], ["Lu", 0.5992, 0.1235, 0.7678], ["Ti", 0.6042, 0.9183, 0.0498], ["O", 0.1361, 0.0446, 0.0042], ["O", 0.2103, 0.9036, 0.4967], ["O", 0.4742, 0.3386, 0.4598], ["O", 0.6605, 0.5445, 0.3142], ["O", 0.6112, 0.9501, 0.6937], ["O", 0.3971, 0.2712, 0.227], ["Ti", 0.3178, 0.8647, 0.0326], ["Ti", 0.8886, 0.1745, 0.854], ["O", 0.7912, 0.0638, 0.7966], ["O", 0.9613, 0.8372, 0.426], ["Ti", 0.8194, 0.5157, 0.3439], ["O", 0.1655, 0.834, 0.9604], ["Ti", 0.07, 0.1195, 0.1269], ["Ti", 0.5056, 0.4219, 0.9461], ["O", 0.4611, 0.132, 0.6074], ["O", 0.3066, 0.9218, 0.1817], ["O", 0.0709, 0.6136, 0.0244], ["O", 0.9454, 0.8104, 0.1447]]}, "structure_after_r2scan": {"lattice_angstrom": [[11.373, -0.08, -0.072], [-0.08, 11.404, 0.079], [-0.072, 0.079, 11.131]], "sites_fractional": [["O", 0.6447, 0.7784, 0.444], ["Lu", 0.7903, 0.8689, 0.7597], ["Ti", 0.6331, 0.7069, 0.2854], ["Ti", 0.8149, 0.7555, 0.4819], ["Ti", 0.5948, 0.9138, 0.5379], ["Ti", 0.3253, 0.049, 0.55], ["O", 0.5241, 0.2774, 0.8823], ["O", 0.4854, 0.7184, 0.2577], ["O", 0.312, 0.0677, 0.3908], ["O", 0.8861, 0.2853, 0.7322], ["O", 0.0242, 0.6108, 0.7741], ["O", 0.0451, 0.1137, 0.7976], ["O", 0.0946, 0.0187, 0.2611], ["Ti", 0.1739, 0.9792, 0.8623], ["O", 0.9172, 0.757, 0.6335], ["Ti", 0.9426, 0.5265, 0.1018], ["Lu", 0.3122, 0.648, 0.2657], ["Ti", 0.2408, 0.5681, 0.0098], ["Lu", 0.2012, 0.5749, 0.6914], ["Ti", 0.1534, 0.3452, 0.5263], ["O", 0.5951, 0.0697, 0.9586], ["O", 0.2906, 0.4437, 0.583], ["O", 0.2232, 0.4977, 0.1705], ["O", 0.4305, 0.9004, 0.5397], ["O", 0.5789, 0.5298, 0.8596], ["Ti", 0.4221, 0.4921, 0.4971], ["Ti", 0.5651, 0.2089, 0.4998], ["O", 0.7517, 0.2532, 0.9282], ["O", 0.6744, 0.2415, 0.6144], ["Ti", 0.3186, 0.7692, 0.551], ["O", 0.6875, 0.7206, 0.6939], ["O", 0.7852, 0.9171, 0.5457], ["O", 0.8075, 0.994, 0.3016], ["O", 0.8373, 0.4253, 0.2089], ["O", 0.1726, 0.3558, 0.3698], ["Ti", 0.6778, 0.0872, 0.2822], ["O", 0.8617, 0.6005, 0.4989], ["Ti", 0.9969, 0.7451, 0.2807], ["Ti", 0.2192, 0.9457, 0.3174], ["O", 0.3244, 0.9729, 0.9064], ["O", 0.5438, 0.5321, 0.593], ["O", 0.8317, 0.1468, 0.4767], ["O", 0.3585, 0.6476, 0.4552], ["Ti", 0.8453, 0.2789, 0.5686], ["Ti", 0.6474, 0.572, 0.7158], ["O", 0.8197, 0.6131, 0.0432], ["O", 0.3135, 0.6929, 0.0761], ["O", 0.6861, 0.7952, 0.1471], ["O", 0.9826, 0.5826, 0.266], ["Ti", 0.821, 0.7711, 0.0441], ["O", 0.159, 0.7713, 0.2967], ["O", 0.2285, 0.2058, 0.5694], ["O", 0.962, 0.3913, 0.0308], ["O", 0.7305, 0.1893, 0.1525], ["O", 0.4793, 0.8395, 0.0064], ["O", 0.9419, 0.1608, 0.0187], ["O", 0.0562, 0.4684, 0.599], ["Ti", 0.5165, 0.3632, 0.2729], ["O", 0.15, 0.7058, 0.5645], ["Ti", 0.0954, 0.1219, 0.6441], ["Ti", 0.6308, 0.2168, 0.0171], ["O", 0.4129, 0.4843, 0.3161], ["O", 0.2285, 0.0306, 0.6931], ["O", 0.723, 0.871, 0.9434], ["Ti", 0.8763, 0.2779, 0.1282], ["O", 0.8149, 0.7043, 0.3205], ["O", 0.9148, 0.7855, 0.8982], ["O", 0.2187, 0.6367, 0.8664], ["O", 0.794, 0.5033, 0.7085], ["O", 0.0153, 0.0043, 0.5638], ["O", 0.3481, 0.7038, 0.6855], ["Ti", 0.8834, 0.0044, 0.446], ["Ti", 0.93, 0.5624, 0.6505], ["Ti", 0.2505, 0.3492, 0.2276], ["O", 0.0192, 0.2477, 0.5583], ["O", 0.5678, 0.3686, 0.0965], ["O", 0.0949, 0.8532, 0.7544], ["O", 0.6159, 0.2404, 0.3356], ["O", 0.1758, 0.2498, 0.1323], ["O", 0.3474, 0.454, 0.9631], ["O", 0.6051, 0.0469, 0.442], ["O", 0.9662, 0.216, 0.2349], ["O", 0.5829, 0.0064, 0.19], ["O", 0.825, 0.3921, 0.4579], ["Ti", 0.0627, 0.836, 0.5934], ["Ti", 0.064, 0.7246, 0.8925], ["Lu", 0.6077, 0.1241, 0.7658], ["Ti", 0.6048, 0.917, 0.0472], ["O", 0.1354, 0.0499, 0.0046], ["O", 0.2119, 0.904, 0.4971], ["O", 0.4808, 0.3415, 0.4615], ["O", 0.6591, 0.541, 0.3127], ["O", 0.6156, 0.9509, 0.6929], ["O", 0.3964, 0.2762, 0.2269], ["Ti", 0.3206, 0.8617, 0.0339], ["Ti", 0.8905, 0.1768, 0.8507], ["O", 0.798, 0.0641, 0.7894], ["O", 0.9606, 0.8355, 0.4238], ["Ti", 0.8186, 0.5173, 0.3443], ["O", 0.1636, 0.8373, 0.9662], ["Ti", 0.0721, 0.1258, 0.1261], ["Ti", 0.5007, 0.4192, 0.947], ["O", 0.4644, 0.1296, 0.6078], ["O", 0.3102, 0.9182, 0.1846], ["O", 0.0688, 0.6156, 0.0269], ["O", 0.944, 0.8135, 0.1449]]}, "run_times": ["r²SCAN and HSE06 on the channel in our DFT code, 2 runs (3 to 12 atoms): 10 to 58 s each on 16 vCPUs (AMD EPYC).", "melt and quench of the film with PET-MAD, 16 runs (133 atoms): 1,618 to 2,297 s each on 4 vCPUs (AMD EPYC).", "relaxation of the sheet on the film with PET-MAD and D3, 16 runs (169 atoms): 446 to 857 s each on 4 vCPUs (AMD EPYC).", "r²SCAN+rVV10 relaxation of the stack in our DFT code, 15 runs (169 atoms): 89 to 250 s each on 16 vCPUs (AMD EPYC).", "melt, quench and vibrations of the glass with PET-MAD, on its energy's gradient, 6 runs (106 atoms): 4,330 to 4,583 s each on 4 vCPUs (AMD EPYC).", "r²SCAN relaxation of the glass in our DFT code, 6 runs (106 atoms): 146 to 385 s each on 16 vCPUs (AMD EPYC).", "levels of the glass in our DFT code, once with HSE06 and twice with dielectric-dependent PBE0, 6 runs (106 atoms): 308 to 841 s each on 16 vCPUs (AMD EPYC).", "r²SCAN+rVV10 relaxation of the stack in our DFT code, with no result as it stopped with an error, 2 runs: 233 to 266 s each on 16 vCPUs (AMD EPYC, Intel Xeon)."]}